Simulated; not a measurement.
{"formula": "Pd3PtCu", "space_group": "P2_1/m", "property": "plasma frequency and Fermi velocity", "method": {"name": "r²SCAN", "program": "The DFT code and BoltzTraP2 26.3.1", "known_error": "In our tests on 28 metals, its plasma frequencies missed the measured ones by 13% in the median and were mostly too high, most of all in the magnets Fe and FeSn, at 1.7 and 2.6 times the measured."}, "notes": ["BoltzTraP2 interpolated the bands from 8430 irreducible k-points. The sums over the Fermi surface are at 300 K, without spin–orbit coupling. The plasma frequency is Drude's, unscreened. All electrons are taken to have one mean free path λ, which isn't calculated. Correlations that make electrons heavier are left out.", "These are the figures of the magnetic order that is given, and can change much with that order.", "The remaining notes are on the crystal's structure and ground state.", "The magnetic orders were compared without spin–orbit coupling, which is strong on Pt, and can change which is lowest."], "caution": "The crystal's structure or ground state is in some doubt; see the notes after the results.", "structure": {"cell": {"a": 4.717, "b": 4.513, "c": 7.193, "beta": 109.2}, "sites": [["Pd", "2e", 0.0365, 0.25, 0.4014], ["Pd", "2e", 0.4414, 0.25, 0.1978], ["Pd", "2e", 0.8318, 0.25, 0.9965], ["Pt", "2e", 0.6304, 0.25, 0.6052], ["Cu", "2e", 0.2293, 0.25, 0.8011]], "relaxed_in": "r²SCAN", "starting_structure": "a calculated one from the Alexandria database"}, "values": {"plasma_frequency_eV": 3.69, "rms_fermi_velocity_1e5_m_per_s": 2.71, "resistivity_times_mean_free_path_1e-16_ohm_m2": 12.9, "lowest_plasma_frequency_eV": 3.29, "highest_plasma_frequency_eV": 4.13, "resistivity_times_mean_free_path_along_best_axis_1e-16_ohm_m2": 9.76, "resistivity_times_mean_free_path_along_worst_axis_1e-16_ohm_m2": 16.6, "spin_polarisation_of_current_percent": 28}, "ground_state": {"method": "r²SCAN", "program": "dft", "energy_above_hull_meV_per_atom": 53, "magnetic_order": "ferromagnetic"}, "notes_on_the_results": {"notes": ["The plasma frequency is 4.13 eV along b, 3.59 at 13° from a and 3.29 at 13° from the normal to the ab plane, with a root mean square of 3.69.", "The resistivity times λ is 9.76 × 10⁻¹⁶ Ω m² along b, 14.2 at 18° from [10−1] and 16.6 at 6° from [101], with a harmonic mean of 12.9.", "The mean plasma frequency is 2.95 eV for the majority spin and 2.21 eV for the minority spin, which add in squares. In these sums the two spins have 0.17 and 0.85 states per eV and atom, with root-mean-square velocities of 5.27 and 1.78 × 10⁵ m/s. With one relaxation time, the current's spin polarisation is 28%, in favour of the majority spin.", "The remaining notes are on the crystal's structure and ground state.", "DFT often gives a metal weak moments that the real one lacks, so this one's may not be real."]}, "run_times": {"this_property": ["r²SCAN single point with band energies, 38 runs (10 atoms, 648 k-points, spin-polarised): from 25 s (bands at 370 k-points) to 60 s (bands at 391 k-points) on 16 vCPUs (AMD EPYC), summing to 25 min.", "BoltzTraP2, band interpolation and Boltzmann transport, 4 runs (10 atoms): from 11 s (19 bands, 144 irreducible k-points) to 89 s (21 bands, 2,962 irreducible k-points) on 4 vCPUs (AMD EPYC), summing to 2.3 min.", "BoltzTraP2, band interpolation and Boltzmann transport (10 atoms, 21 bands, 8,430 irreducible k-points): 3.4 min on 32 vCPUs (AMD EPYC).", "Together these used 8.5 vCPU-hours."]}}